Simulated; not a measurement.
{"formula": "CuCrHfS4", "space_group": "Imma", "property": "dielectric response", "method": {"name": "r²SCAN finite displacements for the vibrations and the Born charges, by forces and Berry phases, and PBEsol+U (U = 2.8 eV on Cr) perturbation theory for the electronic permittivity, at 0 K, in its magnetic order", "program": "dft", "known_error": "In our tests on magnetic insulators, nearly all with a U, PBEsol's electronic permittivity on its own structures was typically 17% above the measured one (17 crystals, whose mean errors ran from 5 to 40%), and in CrN, where it stood in as it does here, both permittivities were about 35% above those of one measured film."}, "notes": ["The values leave out spin–orbit coupling.", "The remaining notes are on the crystal's structure and ground state.", "r²SCAN can choose the wrong magnetic order, or give one to a crystal that really has none."], "caution": "Some of these results are doubtful; see the notes after them.", "values": {"static_permittivity": null, "electronic_permittivity": null, "ionic_permittivity": null, "refractive_index": null, "principal_refractive_indices": null, "birefringence": null, "reflectance_below_the_gap": null, "electronic_polarisability_Å3_per_formula_unit": null, "static_permittivity_tensor": null, "electronic_permittivity_tensor": null, "born_charges_e": null, "infrared_active_frequencies_cm-1": null, "permittivity_that_each_adds": null, "other_optical_frequencies_cm-1": null, "highest_polar_longitudinal_frequency_cm-1": null}, "structure": {"cell": {"a": 7.211, "b": 7.183, "c": 10.086}, "sites": [["Cu", "4e", 0, 0.25, 0.6201], ["Cr", "4a", 0, 0, 0], ["Hf", "4c", 0.25, 0.25, 0.25], ["S", "8h", 0, 0.0028, 0.2425], ["S", "8i", 0.2301, 0.25, 0.9995]], "relaxed_in": "r²SCAN", "starting_structure": "a calculated one from the Materials Project"}, "ground_state": {"method": "r²SCAN", "program": "dft", "energy_above_hull_meV_per_atom": 0, "magnetic_order": "antiferromagnetic"}, "notes_on_the_results": {"notes": ["Perturbation theory here doesn't take r²SCAN with spin, so the electronic permittivity is PBEsol+U's, on the same structure. HSE06 gave no electronic permittivity. The response to a field didn't converge with the k-points of our usual mesh, and no finer one was run. So PBEsol stood in for HSE06, with a U of 2.8 eV on Cr. In our tests PBEsol+U's value was 8 to 34% above HSE06's in seven magnets, and 81% in one with a narrow gap, so it doesn't compare well with another crystal's in HSE06.", "The numbers that follow are only as calculated, and are too unsure to count as results. In PBEsol+U the least direct gap is only 0.26 eV, under our limit of 0.3 eV, below which the response to a field may not be converged.", "Electronic permittivity ε∞, with the ions held: 13.85 along a, 14.60 along b and 12.52 along c, with a mean of 13.66. Well below the gap and above the vibrations, the mean gives a refractive index of 3.696, and the birefringence is 0.282.", "Born charges in e, as means over directions: Cu +0.72, Cr +1.99 (principal values +1.22, +1.54 and +3.21), Hf +5.80 (principal values +4.29, +4.90 and +8.21), S1 −2.36 (principal values −3.01, −2.48 and −1.58), S2 −1.89 (principal values −2.50, −1.97 and −1.21).", "Static permittivity, with the ions free and the cell held: 32.6 along a, 20.2 along b and 21.2 along c, with a mean of 24.7. Of the 11.0 that the ions add to the mean permittivity, 2.13 comes from the vibration at 69 cm⁻¹ (kinetic energy 51% Hf, 19% Cu, 17% S and 13% Cr), 1.83 from that at 168 cm⁻¹ (45% Cu, 32% S, 12% Hf and 12% Cr) and 1.04 from that at 64 cm⁻¹ (80% Hf and 12% Cu). The polar vibrations' mean frequency, weighted by what each adds and taken over inverse squares, is 104 cm⁻¹.", "Optical vibrations at Γ, without the longitudinal shift, run from 59 to 396 cm⁻¹, and number 39. The lowest optical vibration's kinetic energy is 92% Hf, and the highest one's 100% S. With the field that a long polar wave brings, the polar vibrations reach 380 cm⁻¹ at most, so the highest frequency is still the 396 of one that isn't polar.", "A comparison in PBEsol, with a U of 2.8 eV on Cr, on the crystal relaxed again, gave no result. In PBEsol+U the least direct gap is only 0.15 eV, under our limit of 0.3 eV, below which the response to a field may not be converged. That relaxation, and any run in PBEsol with phonons or Berry phases, count in this record's times, but not in its values.", "The remaining notes are on the crystal's structure and ground state.", "Without a U, the gap in r²SCAN of a compound with moments on an open d shell can be several times too narrow."]}, "run_times": {"this_property": ["r²SCAN finite-difference Γ-point phonons with their ground state (28 atoms, 72 k-points, spin-polarised): 19 min on 16 vCPUs (AMD EPYC).", "r²SCAN single point with Berry-phase polarisation, 16 runs (28 atoms, 120 k-points, spin-polarised): 39 s to 2.0 min each on 16 vCPUs (AMD EPYC), summing to 24 min.", "HSE06 single point (28 atoms, 3×3×3 k-mesh, spin-polarised): 1.8 min on 16 vCPUs (AMD EPYC).", "HSE06 DFPT permittivity and Born charges with their ground state (28 atoms, 3×3×3 k-mesh, spin-polarised): 2.4 h on 32 vCPUs (AMD EPYC).", "PBEsol+U single point, 6 runs (28 atoms, 24 k-points, spin-polarised): 28 to 49 s each on 4 vCPUs (AMD EPYC), summing to 3.6 min.", "PBEsol+U single point, 3 runs (28 atoms, spin-polarised): from 22 s (72 k-points) to 64 s (128 k-points) on 16 vCPUs, summing to 1.9 min.", "PBEsol+U search for the lowest filling of the orbitals (28 atoms, 4 k-points, spin-polarised, light settings): 15 s on 4 vCPUs (AMD EPYC).", "PBEsol+U single point with band energies, 5 runs (28 atoms, 72 k-points, spin-polarised): from 21 s (bands at 4 k-points) to 51 s (bands at 70 k-points) on 16 vCPUs (AMD EPYC), summing to 2.9 min.", "PBEsol+U DFPT permittivity and Born charges with their ground state (28 atoms, 72 k-points, 320-point k-mesh for the density and further k-points of its own for the field's response, spin-polarised): 9.6 min on 32 vCPUs (Intel Xeon).", "PBEsol+U relaxation (28 atoms, 36 k-points, spin-polarised, 5 steps): 28 s on 16 vCPUs (AMD EPYC).", "Together these used 95 vCPU-hours."]}}